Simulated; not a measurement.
{"formula": "PuBrF2", "space_group": "Cmcm", "property": "orbital make-up of the electronic states", "method": {"name": "r²SCAN+U (U = 1 eV on Pu), with Löwdin's projections of the states", "program": "dft", "known_error": "We haven't tested it with a U on an f shell, and without a U another choice of orbitals often changes a share by 10 to 60% of itself, and typically moves a centre by 0.1 eV, or by 0.3 for an early metal's d and 0.7 for a metal's p."}, "notes": ["The DFT code projects the states on free atoms' orbitals, made orthogonal by Löwdin's method, and our own script averages over energy, so counts and shares are approximate.", "A shell's centre is the mean energy of the middle 80% of its filled states, over all its element's atoms, and its marks are the means around their 10% and 90% points. Its count includes its share of the bonds, so a formally empty shell has one too.", "What a shell has below the lowest energy that is counted, as in the 2s bands of N, O and F, is left out, so its count can be short.", "Energies are from the valence-band top, and states are counted down to −12 eV. A shell may have gaps between its marks, so its centre is a mean and needn't be a level. Weight in a distant band can pull a mark far out, and the centre too.", "The U lowers the filled states of the shell that it acts on and raises the empty ones, so these figures depend on its size.", "In reality the 5f states of Pu are much changed by spin–orbit coupling and by correlation, which are left out, so their figures are only a rough guide.", "The shares of the highest filled and the lowest empty state are means over any states that are degenerate with them. Those within 0.3 eV can differ, since a flatter band nearby can outweigh that state.", "The rest of the states lies in shells that aren't named, such as most elements' outer s, or in no orbital, as between the atoms. Most metals' empty p shells aren't projected on, so their neighbours' counts and shares take in part of that weight.", "The d shell of Pu is wide enough to take in part of the neighbours' states, so its weight in the filled states can be too high.", "These states are calculated without spin–orbit coupling, which would split Br 4p.", "The remaining notes are on the crystal's structure and ground state.", "r²SCAN+U can choose the wrong magnetic order, or give one to a crystal that really has none."], "caution": "The crystal's structure or ground state is in some doubt; see the notes after the results.", "structure": {"cell": {"a": 3.998, "b": 10.797, "c": 7.07}, "sites": [["Pu", "4c", 0, 0.2279, 0.25], ["Br", "4c", 0, 0.9488, 0.25], ["F", "8f", 0, 0.314, 0.5645]], "relaxed_in": "r²SCAN+U (U = 1 eV on Pu)", "starting_structure": "a calculated one from the Alexandria database"}, "values": {"filled_shells": {"Pu 6d": {"electrons_per_atom": 1.0, "centre_eV": -5.22, "lower_mark_eV": -7.0, "upper_mark_eV": -2.4}, "Pu 5f": {"electrons_per_atom": 5.2, "centre_eV": -1.26, "lower_mark_eV": -2.9, "upper_mark_eV": -0.2}, "Br 4p": {"electrons_per_atom": 5.3, "centre_eV": -2.67, "lower_mark_eV": -3.8, "upper_mark_eV": -1.6}, "F 2p": {"electrons_per_atom": 5.5, "centre_eV": -5.76, "lower_mark_eV": -6.9, "upper_mark_eV": -4.7}}, "shares_within_0.3_eV_of_the_valence_band_top_percent": {"Pu 5f": 90, "Br 4p": 6, "F 2p": 2, "Pu 6d": 1, "the rest": 1}, "shares_within_0.3_eV_of_the_conduction_band_bottom_percent": {"Pu 5f": 94, "F 2p": 2, "Pu 6d": 1, "Br 4p": 1, "the rest": 1}, "shares_of_the_highest_filled_state_percent": {"Pu 5f": 81, "Br 4p": 15, "F 2p": 2, "Pu 6d": 2, "the rest": 1}, "shares_of_the_lowest_empty_state_percent": {"Pu 5f": 96, "Pu 6d": 1, "the rest": 2}, "other_spins_edge_below_the_valence_band_top_eV": 1.29, "other_spins_edge_above_the_conduction_band_bottom_eV": 1.57, "top_and_bottom_have_opposite_spins": false}, "ground_state": {"method": "r²SCAN+U", "program": "dft", "energy_above_hull_meV_per_atom": 24, "magnetic_order": "ferromagnetic", "kind_of_order_is_decided_in_this_method": false}, "notes_on_the_results": {"notes": ["The remaining notes are on the crystal's structure and ground state.", "The ground state's moments on plutonium are the spins alone, without the orbital moments that spin–orbit coupling brings. The real moments on plutonium, and their order, may be quite different, or they may vanish.", "The magnetic order is undecided, since the lowest states are too close to rank with confidence.", "The gap depends on the order: in r²SCAN+U and on the same k-points, another state, with opposed spins and no net moment, has a gap that is 0.05 eV wider.", "The electrons with a U may settle in several states, and this is the lowest that a search found in this cell."]}, "run_times": {"this_property": ["r²SCAN+U single point with density of states (8 atoms, 196 k-points, 1,800-point k-mesh for the density of states, spin-polarised): 54 s on 16 vCPUs (Intel Xeon)."]}}